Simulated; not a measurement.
{"formula": "Ti6Co5Zn", "space_group": "Immm", "property": "Bader charges", "method": {"name": "r²SCAN, with Bader's analysis of the density", "program": "our DFT code", "known_error": "In our tests on over 100 crystals, our DFT code's and VASP's mean charges of an element differed by 0.01 e in the median, and by about 0.3 e at most, in perchlorates, where our DFT code's match a calculation with all the electrons."}, "notes": ["A Bader charge is not an oxidation state: in a salt it's usually smaller, and in an alloy it also counts how the atoms share the space.", "Our own script averages the atoms' charges, and gives any maximum of the density on a bond between two like atoms of a non-metal or metalloid to those atoms.", "Electrons between the atoms, as in an electride, count as an atom's unless the density has a maximum there.", "The remaining notes are on the crystal's structure and ground state.", "r²SCAN puts the magnetic metals Cr, Fe and Co too low in energy beside many of their compounds, so one that has been made can seem unstable, most of all where that element is among its competing phases.", "r²SCAN can give a metal moments that are too large, or that the real one lacks, and can choose the wrong order."], "values": {"mean_charges_e": {"Ti": 1.3, "Co": -1.35, "Zn": -1.0}, "mean_basin_volumes_Å3": {"Ti": 10.2, "Co": 17.3, "Zn": 16.6}}, "structure": {"cell": {"a": 4.258, "b": 6.04, "c": 12.772}, "sites": [["Ti", "4g", 0, 0.2426, 0], ["Ti", "8l", 0, 0.253, 0.3307], ["Co", "2b", 0, 0.5, 0.5], ["Co", "4i", 0, 0, 0.1672], ["Co", "4j", 0.5, 0, 0.3358], ["Zn", "2c", 0.5, 0.5, 0]], "relaxed_in": "r²SCAN", "starting_structure": "a calculated one from the Alexandria database"}, "ground_state": {"method": "r²SCAN", "program": "our DFT code", "energy_above_hull_meV_per_atom": 32, "magnetic_order": "ferromagnetic"}, "run_times": {"this_property": ["Our DFT code, r²SCAN single point with Bader charges (12 atoms, 576 k-points, spin-polarised): 39 s on 16 vCPUs (AMD EPYC)."]}}